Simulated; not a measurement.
{"molecule": "AuMe(N2)", "what": "The cross section and rate for the ionisation of (dinitrogen)(methyl)gold by electrons, with its polarisability, in the gas", "formula": "CH3AuN2", "ligands": {"Me": "methyl", "N2": "dinitrogen"}, "about": "Each species is calculated as one molecule in vacuum, in its lowest form found. Molecules are chosen to fill series, and some have never been made.", "series": ["The ions of AuMeL (L neutral), in the gas"], "method": {"structure": "The lowest form found of the neutral, a singlet, from starts that the learned potential OrbMol-v2 proposed. It was relaxed in ωB97X-D3(BJ), in PySCF.", "cross_section": "The binary-encounter-Bethe (BEB) model of Kim and Rudd (Phys. Rev. A 50, 3954), a formula with no fitted constant, on the binding and kinetic energies of Hartree–Fock orbitals from PySCF 2.15.1. Those are in def2-TZVP. The level with the largest share (100%) of the orbital that ωB97X-D3(BJ)'s ion lacks is moved to ωB97M-V's vertical ionisation energy, as is any that lies above that, and the others keep Hartree–Fock's energies, which are often too deep. The rates depend strongly on those levels, so they're rougher than the peak. It's the total over all the ions that a collision gives, but leaves out excitation followed by autoionisation. Orbitals of like energies are listed together. Atoms beyond Ne have that basis uncontracted, and SBKJC core potentials, after Huo and Kim (Chem. Phys. Lett. 319, 576). Ionisation from those cores is left out.", "on_G₀W₀'s_levels": "The same sum, on ωB97X-D3(BJ)'s orbitals in that basis, with their binding energies from PySCF's G₀W₀ (density-fitted, by analytic continuation), and with no level moved. Each estimates a band of the photoelectron spectrum, without spin–orbit coupling, though beyond about 20 eV a real band often breaks up into satellites. Levels that DFT puts deeper than 40 eV only keep DFT's energies, and are marked so. A level's make-up is Löwdin's, in the free atoms' orbitals.", "dipole_and_polarisability": "ωB97M-V without its VV10 term, in PySCF, with all electrons in x2c-TZVPPall and diffuse functions. The polarisability is the electronic part alone, from the dipole in small static fields."}, "checks_against_measurements": ["On 1 measured peak cross section of a transition metal's compound, BEB on Hartree–Fock's levels is off by 0.30 Å² (2.0%), but that is too few to judge. BEB on G₀W₀'s levels is off by 9.7%.", "The rates, and the cross sections away from the peak, aren't checked.", "On 23 measured first photoelectron bands of transition metals' compounds (mostly closed shells), G₀W₀ is off by a mean of 0.25 eV (2.6%) and at most 0.7 eV, which passes the limit of 5% that was set beforehand. Their deeper levels aren't checked.", "On 16 measured polarisabilities (of hydrides, halides, three metallocenes and OsO4), ωB97M-V is off by a mean of 0.31 Å³ (3.6%), which passes the limit of 6% that was set beforehand, as do its trends. It had no case like this one, so this counts as unchecked."], "vertical_ionisation_energy_eV": {"ωB97M-V": 9.16, "PBE0-D3(BJ)": 9.27, "r²SCAN-D4": 9.41, "B2GP-PLYP-D3(BJ)": 9.39, "CCSD(T)": 9.42}, "Hartree–Fock_orbitals_[binding_eV,kinetic_eV,electrons]": [[9.0, 30.0, 2, "moved to the ionisation energy"], [12.1, 59.0, 4], [12.6, 69.0, 4], [12.8, 55.8, 2], [14.7, 35.5, 4], [18.5, 44.7, 4], [19.5, 56.1, 2], [23.6, 52.9, 2], [24.4, 40.5, 2], [41.7, 70.0, 2], [75.2, 67.9, 6], [128.0, 52.3, 2], [304.3, 436.0, 2], [428.4, 602.1, 4]], "BEB_cross_section_Å²": {"10 eV": 0.141, "12 eV": 0.489, "15 eV": 1.66, "20 eV": 3.97, "30 eV": 7.54, "50 eV": 10.6, "70 eV": 11.4, "100 eV": 11.4, "200 eV": 9.38, "500 eV": 5.71, "1000 eV": 3.51}, "its_peak": {"eV": 82, "Å²": 11.5}, "BEB_rate_coefficient_for_Maxwellian_electrons_m³_per_s": {"kT = 2 eV": {"value": 3e-16, "with_the_methods'_highest_and_lowest_ionisation_energies": [2.7e-16, 3e-16]}, "kT = 3 eV": {"value": 2.3e-15, "with_the_methods'_highest_and_lowest_ionisation_energies": [2.2e-15, 2.3e-15]}, "kT = 5 eV": {"value": 1.5e-14, "with_the_methods'_highest_and_lowest_ionisation_energies": [1.4e-14, 1.5e-14]}, "kT = 10 eV": {"value": 7.7e-14, "with_the_methods'_highest_and_lowest_ionisation_energies": [7.5e-14, 7.7e-14]}}, "on_G₀W₀'s_levels": {"G₀W₀_levels_[binding_eV,kinetic_eV,electrons,make-up]": [[9.2, 31.2, 2, "41% Au 6s, 36% C 2p"], [10.8, 64.6, 8, "88% Au 5d"], [11.7, 55.2, 2, "53% Au 5d, 31% C 2p"], [13.7, 32.7, 4, "48% C 2p, 28% H 1s"], [17.2, 56.6, 2, "57% N 2p, 32% N 2s"], [17.8, 46.8, 4, "95% N 2p"], [20.8, 54.9, 2, "37% N 2s, 35% N 2p"], [21.6, 39.6, 2, "40% C 2s, 29% H 1s"], [36.0, 71.2, 2, "68% N 2s, 29% N 2p"], [67.1, 68.7, 6, "100% Au 5p", "DFT's"], [115.8, 53.8, 2, "99% Au 5s", "DFT's"], [278.7, 435.6, 2, "99% C 1s", "DFT's"], [396.4, 601.2, 4, "100% N 1s", "DFT's"]], "BEB_cross_section_Å²": {"10 eV": 0.139, "12 eV": 0.825, "15 eV": 2.47, "20 eV": 5.2, "30 eV": 9.21, "50 eV": 12.4, "70 eV": 13.2, "100 eV": 13.0, "200 eV": 10.6, "500 eV": 6.4, "1000 eV": 3.92}, "its_peak": {"eV": 78, "Å²": 13.3}, "BEB_rate_coefficient_for_Maxwellian_electrons_m³_per_s": {"kT = 2 eV": 4.3e-16, "kT = 3 eV": 3.2e-15, "kT = 5 eV": 1.9e-14, "kT = 10 eV": 9.5e-14}, "agreement": "Its first level, at 9.16 eV, is within 1% of ωB97M-V's vertical ionisation energy without its spin–orbit shift. Its peak is 15% above that on Hartree–Fock's levels, and its rate at kT = 3 eV is 39% above theirs."}, "in_ωB97M-V": {"dipole_moment_D": 2.5, "mean_polarisability_Å³": 9.23}, "atoms_in_ωB97X-D3(BJ)_Å": "Au 0.000 0.000 0.000; C -0.416 1.276 -1.515; H -1.467 1.574 -1.483; H -0.219 0.800 -2.478; H 0.203 2.173 -1.438; N 0.430 -1.319 1.567; N 0.654 -2.006 2.384", "run_times": ["ωB97X-D3(BJ) relaxations of a neutral species, with its vibrations, and its single points in four functionals and with spin–orbit coupling, and its ions at that structure, its Hartree–Fock orbitals and its dipole in small fields, in PySCF (7 atoms): 515 s on 4 vCPUs (AMD EPYC).", "ωB97X-D3(BJ) single points of a neutral and its cation, with the neutral's Hartree–Fock orbitals and G0W0 levels, in PySCF (7 atoms): 31 s on 4 vCPUs (Intel Xeon)."]}